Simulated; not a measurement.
{"material": "amorphous Hf₄₆Zr₃₄Mg₁₂Sr₈ oxynitride with 6% N", "nominal_atomic_percent": {"Hf": 16.74, "Mg": 4.37, "N": 3.82, "O": 59.79, "Sr": 2.91, "Zr": 12.37}, "how_its_cells_were_made": "The learned potential PET-MAD-S 1.6 cooled 6 melts of about 102 atoms (starting temperature 4400 to 4500 K) at 97 to 300 K/ps, with its pressure corrected to DFT's, to 45% of their starting temperature, and then to 300 K in a few ps. VASP, in r²SCAN+rVV10 without spin, then relaxed each glass's atoms and volume at 0 K. Springs kept the hot anions from pairing. So fast a quench leaves more disorder than a real glass has, and the composition may really crystallise or unmix.", "cell": "Number 5 of 6. One cell's values scatter about the glass's.", "atoms_in_the_cell": {"Hf": 17, "Mg": 4, "N": 4, "O": 61, "Sr": 3, "Zr": 13}, "structure": {"method": "A learned potential's quench, last relaxed in r²SCAN+rVV10 by our DFT code.", "cubic_cell_side_angstrom": 10.798, "positions_angstrom": {"Hf": [[3.92, 8.69, 0.63], [6.98, 3.9, 8.64], [6.54, 3.15, 2.02], [9.45, 7.54, 4.03], [0.56, 6.83, 1.59], [3.99, 0.6, 2.32], [6.73, 6.63, 5.77], [0.25, 4.5, 4.81], [6.18, 7.5, 9.39], [9.74, 5.67, 7.71], [8.35, 2.65, 5.4], [3.63, 2.47, 10.24], [5.39, 1.26, 7.22], [1.63, 9.47, 3.63], [2.04, 7.53, 9.04], [9.29, 1.36, 10.1], [10.44, 10.64, 5.89]], "Mg": [[9.86, 8.86, 9.0], [2.9, 3.74, 2.44], [1.1, 7.57, 6.27], [8.52, 8.56, 0.87]], "N": [[1.51, 3.46, 6.03], [3.97, 7.2, 9.94], [4.84, 7.03, 1.72], [2.24, 9.35, 10.19]], "O": [[7.1, 7.33, 0.35], [1.7, 9.15, 7.47], [2.31, 8.04, 2.05], [5.83, 5.39, 9.31], [9.7, 3.24, 3.97], [4.11, 2.35, 6.02], [9.72, 3.84, 6.45], [3.22, 10.72, 4.32], [0.02, 10.76, 9.62], [2.15, 10.63, 1.92], [2.6, 6.77, 7.31], [3.88, 2.33, 3.42], [2.02, 2.75, 0.89], [10.4, 6.25, 5.84], [10.73, 8.76, 2.53], [1.33, 3.13, 3.45], [5.77, 4.74, 3.11], [5.99, 7.94, 7.27], [10.27, 3.04, 10.65], [7.44, 2.4, 10.11], [8.57, 3.12, 1.76], [7.77, 5.57, 7.23], [1.13, 0.89, 6.77], [1.96, 2.13, 9.02], [0.39, 6.24, 3.54], [6.05, 10.58, 5.98], [4.71, 3.41, 0.91], [0.1, 4.69, 1.44], [3.89, 0.15, 7.92], [10.32, 0.85, 1.25], [6.1, 1.18, 1.78], [10.33, 8.38, 0.09], [8.69, 4.88, 9.41], [0.52, 4.56, 8.55], [5.11, 2.66, 8.83], [9.44, 9.93, 7.42], [1.13, 6.34, 10.48], [8.77, 0.75, 5.25], [8.13, 10.54, 0.13], [5.46, 5.06, 6.13], [6.8, 2.62, 4.1], [7.98, 6.09, 4.19], [5.54, 9.31, 10.26], [3.13, 4.44, 9.82], [7.94, 8.42, 2.81], [6.73, 0.26, 8.48], [0.05, 8.87, 5.07], [10.76, 7.3, 8.24], [4.13, 0.68, 0.2], [2.51, 7.96, 4.66], [2.74, 5.47, 1.61], [9.22, 6.52, 1.69], [5.38, 7.26, 4.35], [9.5, 1.87, 8.18], [6.89, 4.94, 0.99], [7.95, 8.37, 8.84], [4.87, 9.68, 2.29], [8.1, 8.33, 5.55], [3.36, 4.88, 4.24], [6.93, 2.77, 6.89], [0.7, 0.53, 4.21]], "Sr": [[6.93, 10.39, 3.68], [4.03, 8.99, 6.21], [3.42, 4.61, 7.41]], "Zr": [[10.66, 2.63, 2.08], [6.76, 6.66, 2.39], [4.5, 5.53, 0.32], [6.3, 0.37, 10.5], [0.62, 9.98, 0.66], [0.45, 2.73, 7.64], [2.25, 1.84, 4.9], [3.57, 6.69, 3.35], [1.22, 4.29, 10.5], [8.88, 4.79, 0.6], [7.49, 9.51, 7.19], [2.02, 10.71, 8.62], [5.03, 3.75, 4.73]]}}, "density": {"method": "The volume that VASP's r²SCAN+rVV10 gave after the learned potential's quench.", "known_error": "It was 4% from the measured density (root mean square) in 45 oxide glasses and dense films.", "g_per_cm3": 7.4}, "thermal_conductivity": {"method": "Calculated by the harmonic theory of Allen and Feldman, in r²SCAN+rVV10 without spin, by our plane-wave PAW DFT code. That relaxed the cell's atoms again at its volume, to 0.003 eV/Å, and found its force constants by perturbation theory, at 500 eV and Γ. They were interpolated to 4×4×4 wavevectors, with the long-ranged forces of the Born charges. A mode's diffusivity sums its couplings to the others by the heat flux, and we gave that sum's delta function a Gaussian's standard deviation of 1.1 meV, which is four spacings of the lower half of the modes. The modes have Bose–Einstein statistics, and the structure is frozen at every temperature. Anharmonicity, the long free paths of sound waves, any electrons' heat and a film's interfaces are left out.", "known_error": "It usually reads low, and it failed its check on films. For about 55 bulk oxide glasses at room temperature, it gave a median 0.8 of the measured value, and 0.65 to 1.1 for eight in ten. About a quarter of those were measured as diffusivities, which we multiplied by our own heat capacities. For 19 oxide and nitride films the median was 0.8 too, but that range was 0.5 to 1.6, and it predicted the changes between one laboratory's films no better than assuming none. In–Zn and In–Ga–Zn oxides read 0.45 to 0.75, and no oxide of Hf or Zr could be checked. Other temperatures are nearly unchecked, and the cold values can be much lower still, as Si₃N₄'s was at 100 K.", "at_300_k_w_per_m_k": 0.893, "along_x_y_and_z_at_300_k_w_per_m_k": [0.9, 0.882, 0.895], "by_temperature_w_per_m_k": {"100 K": 0.433, "150 K": 0.608, "200 K": 0.737, "250 K": 0.828, "300 K": 0.893, "400 K": 0.972, "500 K": 1.02, "600 K": 1.04}}, "dielectric_response": {"method": "Perturbation theory in r²SCAN+rVV10 by our DFT code, on a shifted 2×2×2 mesh, with the ions' part from the harmonic modes at Γ. One soft mode can dominate that part in a cell.", "known_error": "These weren't themselves checked against measurements. In 356 oxide cells both constants were a median 2% above those of a method in VASP, whose static constant erred by about 25% against measured oxides. That one was 1.6 to 1.8 times too high for five of nine films with much La or Zr, and only 0.4 to 0.6 of the four highest measured constants, those of Nb₂O₅, SrTa₂O₆, LaLuO₃ and a bismuth borate.", "electronic_dielectric_constant": 4.56, "static_dielectric_constant": 20.8, "mean_born_charges_e": {"Hf": 4.98, "Mg": 2.17, "N": -3.16, "O": -2.51, "Sr": 2.65, "Zr": 4.95}}, "notes_on_the_results": {"remarks": ["1 of the 6 melts showed Bragg peaks at first, and ended amorphous only when cooled again, faster."]}, "run_times": ["r²SCAN+rVV10 relaxation, perturbation theory with a field and Allen–Feldman sums in our DFT code (102 atoms): 741 s on 16 vCPUs (AMD EPYC)."]}